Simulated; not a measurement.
{"formula": "GaAl3N4", "space_group": "Cm", "property": "point defect", "of": {"defect": "Mg on Ga's site"}, "method": {"name": "r²SCAN supercell at one k-point, searched from several starting structures in PBEsol, relaxed in VASP, given its energies by single points in our DFT code, corrected for its size, and set against HSE06's band edges", "program": "VASP 6.6.1 for the supercells' structures, with our DFT code for their energies, our DFT code for the band edges and the permittivity, and pydefect 0.10.1 for the correction", "known_error": "Twenty-four acceptors' levels were 0.26 eV from measured ones on average, and mostly too deep, and localised holes were up to 0.8 eV too deep; formation energies were 0.5 eV off for Schottky and Frenkel pairs, nearly all in halides, and a like calculation of neutral oxygen vacancies was 0.8 eV off. All those tests but the oxygen vacancies' had VASP's energies for the supercells, and not our DFT code's. The cells weren't relaxed again in our DFT code, which would usually change the energies only slightly."}, "notes": ["Charges from +1 to −1 were calculated, in a supercell of 64 atoms whose images lie 9.7 Å apart. There, at one mean-value k-point, away from Γ, VASP relaxed seven defect structures with PBEsol, and then, with r²SCAN, the best at each charge that the defect held. A relaxation stops, often at its first step in the second functional, once it is predicted to gain under 4 meV more in the first or 8 meV in the second, and that gain is counted. One that runs out of steps may have up to 50 meV left. The size correction (after Kumagai and Oba) uses a static permittivity of 8.1 to 9.4 by axis.", "The remaining notes are on the crystal's structure and ground state.", "The gap in r²SCAN is typically 20 to 30% too narrow, by our tests."], "caution": "Some of these results are doubtful; see the notes after them.", "values": {"host_band_gap_eV": 4.89, "stable_charges": [0, -1], "further_charges_may_be_stable": true, "transition_levels": [{"charges": "0/-1", "above_valence_band_eV": 0.95, "below_conduction_band_eV": 3.94, "kind": "hole localised at the defect"}], "formation_energy_with_fermi_level_at_valence_band_top_eV": {"0": 2.16, "-1": 3.11}, "formation_energy_with_fermi_level_in_mid_gap_eV": 0.66, "growth_for_these_energies": {"favours_the_defect": "most", "chemical_potentials_from_elements_at_0_K_eV": {"Mg": -0.85, "Ga": -0.28}, "in_equilibrium_with": ["N₂ gas at 1000 K and 1 bar", "solid AlN from the Materials Project", "solid Mg₃N₂ from the Materials Project"]}, "unpaired_electrons": {"0": 1, "-1": 0}}, "structure": {"cell": {"a": 11.437, "b": 3.125, "c": 5.41, "beta": 118.23}, "sites": [["Ga", "2a", 0, 0, 0], ["Al", "2a", 0.2479, 0, 0.5825], ["Al", "2a", 0.4992, 0, 0.4999], ["Al", "2a", 0.7503, 0, 0.0836], ["N", "2a", 0.1937, 0, 0.1936], ["N", "2a", 0.4357, 0, 0.7633], ["N", "2a", 0.6886, 0, 0.6899], ["N", "2a", 0.9389, 0, 0.2791]], "relaxed_in": "r²SCAN", "starting_structure": "an ordered model of a disordered alloy, made by putting other elements into a structure from the Materials Project or the Crystallography Open Database and relaxing it with the learned potential PET-OMat"}, "ground_state": {"method": "r²SCAN", "program": "our DFT code", "energy_above_hull_meV_per_atom": 5, "magnetic_order": "none"}, "notes_on_the_results": {"notes": ["Aligned by the mean electrostatic potential, HSE06's valence-band top lies 0.64 eV below r²SCAN's, and its conduction-band bottom 0.14 eV above r²SCAN's, whose gap is 4.12 eV with the supercell's settings. Unless it is said below, a deep level stays put while those edges move, so its depth changes by that edge's shift.", "The formation energies and levels are from single points in our DFT code with r²SCAN, at the same k-point, on the structures that VASP relaxed: the perfect cell's and the defect's at charges of +1 and −1, and also as the trapped hole distorts it. The elements' energies are our DFT code's too, as the chemical potentials are. The structures, the spins, the orbitals that decide which states count and the relaxation that follows a capture are VASP's. So are r²SCAN's own gap and band edges above.", "At the level (0/−1) the hole is localised on a single N (one with 2 Al, 1 Ga and 1 Mg neighbours). Its energy is taken from the orbital that it empties, in the distorted cell with that orbital filled, since r²SCAN would spread it out, and moves with the valence-band top from r²SCAN to HSE06. In our tests holes that spread this far over their neighbours came out 0.2 to 0.3 eV too deep in a cell of the usual size. It isn't known whether the defect can turn positive, since no starting structure put a second hole into the first one's distortion.", "At a charge of −1, it has 4 N at 2.01 to 2.05 Å, where Ga had 4 N at 1.94 Å. At a charge of 0 the defect has the localised hole. 51% of its orbital is on one N, with 8% on another N nearby. The first N's 2 bonds to Al, of 1.85 Å, lengthen by 0.06 Å, its bond to Ga, of 1.89 Å, lengthens by 0.05 Å, and its bond to Mg, of 2.01 Å, lengthens by 0.11 Å.", "These energies put the crystal 5 meV per atom above its competing phases of other formulas, which is within the functional's error, so it is taken as level with them, which narrows the chemical potentials' range or fixes them.", "The following capture's numbers are only for information, and aren't settled, since the carrier is loosely trapped, and in GaN such a one's emission came out 0.8 eV too low. At a charge of 0 the defect can capture an electron from the conduction-band bottom, which frees 3.94 eV. The atoms then move, by 1.0 amu^½ Å in mass-weighted distance, and give 0.54 eV to phonons, so the emission peaks at 3.41 eV. Of that relaxation, 0.20 eV is the correction for the cell's size, mostly for the ions' polarisation beyond it. The motion and its forces are only those within the cell. By the forces that set off that motion, the phonons' mean energy is 72 meV, and so the Huang–Rhys factor is 7.4. That makes the band 0.46 eV wide at half its height in the cold, and 0.49 eV at 300 K. The two states' parabolas cross 5.4 eV up, which is the classical barrier to capture without light. Any error in HSE06's gap passes into these energies.", "With the Fermi level at the valence-band top, the formation energy is 3.80 eV at a charge of +1. By these runs that charge is never stable, and in a larger cell the defect may not keep it.", "N₂ is taken as no richer than at 1000 K and 1 bar, and all else is at 0 K. With the Fermi level less than 1.78 eV below the conduction-band bottom its energy is below zero, so it would form until it had pushed the Fermi level back.", "Only the nearest neighbours are listed, so longer bonds may be left out. HSE06 often makes so wide a gap too narrow, by a few tenths of an eV or, in the widest, by over 2 eV, so levels may lie further from one edge or both than is given, and one just inside the true gap may be missed. The edges' error also passes into the formation energies of charged states, and of those with a shallow or localised carrier.", "Another form of this crystal is 3 meV per atom lower, so this one may be unstable to a distortion that this supercell can't hold."]}, "run_times": {"this_property": ["Our DFT code, r²SCAN single point, 5 runs: from 4 s (8 atoms, 120 k-points) to 31 s (64 atoms, 1 k-point, charged cell) on 4 vCPUs (Intel Xeon), summing to 1.7 min.", "Our DFT code, HSE06 single point (8 atoms, 72 k-points): 10 s on 16 vCPUs (AMD EPYC).", "Our DFT code, r²SCAN single point with band energies, 2 runs (8 atoms, 243 k-points): 7 s (bands at 4 k-points) and 8 s (bands at 18 k-points) on 4 vCPUs.", "Our DFT code, r²SCAN DFPT Γ-point phonons, permittivity and Born charges with their ground state (8 atoms, 120 k-points, further k-points of its own for the field's response): 43 s on 4 vCPUs (Intel Xeon Platinum 8488C).", "pydefect, finite-size charge corrections, 10 runs: 2 to 4 s each on 4 vCPUs (AMD EPYC), summing to 25 s.", "Its runs, timed or not, include those on the perfect crystal, and any on an element, but not those behind its hull of competing phases."]}}